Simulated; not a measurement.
{"formula": "Mg3Ir4Al7", "space_group": "C2/m", "property": "Bader charges", "method": {"name": "r²SCAN, with Bader's analysis of the density", "program": "our DFT code", "known_error": "In our tests on over 100 crystals, our DFT code's and VASP's mean charges of an element differed by 0.01 e in the median, and by about 0.3 e at most, in perchlorates, where our DFT code's match a calculation with all the electrons."}, "notes": ["Sites are numbered by element in the order of the structure's list, and are given only where an element's atoms differ by 0.05 e or more.", "A Bader charge is not an oxidation state: in a salt it's usually smaller, and in an alloy it also counts how the atoms share the space.", "Our own script averages the atoms' charges, and gives any maximum of the density on a bond between two like atoms of a non-metal or metalloid to those atoms.", "Electrons between the atoms, as in an electride, count as an atom's unless the density has a maximum there.", "The values leave out spin–orbit coupling."], "structure": {"cell": {"a": 13.022, "b": 4.317, "c": 10.015, "beta": 124.74}, "sites": [["Mg", "2a", 0, 0, 0], ["Mg", "4i", 0.3357, 0, 0.2702], ["Ir", "4i", 0.0737, 0, 0.7984], ["Ir", "4i", 0.2465, 0, 0.6799], ["Al", "2c", 0, 0, 0.5], ["Al", "4i", 0.1823, 0, 0.3903], ["Al", "4i", 0.3117, 0, 0.971], ["Al", "4i", 0.4609, 0, 0.7595]], "relaxed_in": "r²SCAN", "starting_structure": "a calculated one from the Alexandria database"}, "values": {"mean_charges_e": {"Mg": 1.58, "Ir": -4.25, "Al": 1.75}, "charges_of_unlike_sites_e": {"Ir1": -4.44, "Ir2": -4.05, "Al1": 1.67, "Al2": 1.97, "Al3": 1.46, "Al4": 1.85}, "mean_basin_volumes_Å3": {"Mg": 6.0, "Ir": 38.8, "Al": 8.3}}, "ground_state": {"method": "r²SCAN", "program": "our DFT code", "energy_above_hull_meV_per_atom": 75, "magnetic_order": "none"}, "run_times": {"this_property": ["Our DFT code, r²SCAN single point with Bader charges (14 atoms, 432 k-points): 21 s on 16 vCPUs (AMD EPYC)."]}}